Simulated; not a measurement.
{"formula": "Ni(VO)2(PO4)2", "space_group": "P2_1/c", "property": "lattice thermal conductivity", "of": {"temperature_K": 300}, "method": {"name": "the phonons' Boltzmann equation with three-phonon, four-phonon and isotope scattering but none by spins, and wave-like tunnelling between branches, on forces from r²SCAN+U", "program": "The DFT code, phono3py 4.13 and FourPhonon 1.3, with our own scripts for the force constants", "known_error": "In our test of r²SCAN near 300 K on 44 crystals that are bonded in three dimensions, it lay typically 13% above single crystals' measured values and 50% above polycrystals', and one in ten was off by a factor of 2. None of those was a metal or a magnet, or held hydrogen."}, "notes": ["The crystal is taken as perfectly ordered, and any mixing of its elements on one kind of site, as in a solid solution, would usually lower the conductivity, and greatly if their masses differ widely.", "The conductivity is a mean over directions, for the perfect lattice as it is at 0 K, whether or not that survives to this temperature.", "The force constants were fitted to the forces in 36 randomly displaced supercells, with Born charges found by perturbation theory with PBEsol+U, on the crystal as relaxed in that, with a U of 6.2 eV on Ni and 2.4 eV on V.", "The forces are those of the antiferromagnetic state that was calculated, at 0 K. Heat that the spins carry is left out, and so is their scattering of phonons. That scattering would lower the lattice's part, above all where the spins are disordered. In our test at 300 K, MnF₂, MnO and MnTe, and NiO and Fe₂O₃ with a U, came out at 0.7 to 1.4 times their measured conductivities, but Cr₂O₃ at 3.4 times.", "The strongest bonds set the cubic forces' share, which says little of a loosely held atom.", "The carriers' medians are weighted by the heat that each mode carries, and that of the free path needn't be the product of the other two. These medians follow whichever modes still carry the heat, so more scattering can raise them.", "Branches are counted from the lowest at each wavevector.", "The phonons' mesh has 175 wavevectors, and a listed mode's share of the heat is that of all its equivalent wavevectors together. The modes nearest Γ also stand for the longer waves that the mesh misses, so their shares, and those of the lowest frequencies, depend on the mesh.", "Tunnelling between branches is in the conductivity, and is left out of the shares of the heat and of the medians.", "An element's sites are numbered in the order in which the structure lists them.", "The heat capacity and the diffusivity too are the vibrations' alone.", "Wavevectors q are in the reciprocal axes of the conventional cell.", "The remaining notes are on the crystal's structure and ground state.", "In our tests on oxides, the gap in r²SCAN with a U missed measured ones by 0.5 eV on average, and was about as often too wide as too narrow.", "r²SCAN+U can choose the wrong magnetic order, or give one to a crystal that really has none."], "values": {"conductivity_W_per_m_K": 6.0, "conductivity_by_axis_W_per_m_K": {"a": 7.9, "b": 5.8, "c": 4.4}, "isotopically_pure_conductivity_W_per_m_K": 6.0, "conductivity_in_100_nm_grains_W_per_m_K": 4.0, "conductivity_by_axis_within_one_100_nm_grain_W_per_m_K": {"a": 4.8, "b": 3.9, "c": 3.2}, "frequency_below_which_heat_is_carried_in_100_nm_grains_cm-1": {"50%": 85, "90%": 287}, "percent_of_heat_by_the_lowest_three_branches_in_100_nm_grains": 64, "lattice_thermal_diffusivity_mm2_per_s": 2.5, "isochoric_heat_capacity_MJ_per_m3_K": 2.42, "heat_carriers": {"median_free_path_nm": 42, "median_speed_km_per_s": 3.6, "median_lifetime_ps": 10.0, "percent_of_heat_capacity_that_carries_half_the_heat": 0.54}, "frequency_below_which_heat_is_carried_cm-1": {"50%": 70, "90%": 214}, "percent_of_heat_by_frequency_cm-1": {"0 to 50": 29, "50 to 100": 45, "100 to 150": 10, "150 to 200": 6, "200 to 250": 3, "250 to 300": 2, "300 to 350": 1, "over 350": 5}, "percent_of_heat_by_branch": {"1": 24, "2": 33, "3": 19, "4": 2, "5": 1, "6": 1, "7 to 90": 20}, "modes_that_carry_the_most_heat": [{"branch": 2, "at": "q = (1/7, 0, 0)", "equivalent_wavevectors": 2, "frequency_cm-1": 32, "speed_km_per_s": 4.2, "lifetime_ps": 88, "percent_of_heat": 5.7}, {"branch": 3, "at": "q = (1/7, 0, 0)", "equivalent_wavevectors": 2, "frequency_cm-1": 64, "speed_km_per_s": 7.8, "lifetime_ps": 20, "percent_of_heat": 4.7}, {"branch": 1, "at": "q = (1/7, 0, 0)", "equivalent_wavevectors": 2, "frequency_cm-1": 28, "speed_km_per_s": 3.6, "lifetime_ps": 82, "percent_of_heat": 4.1}, {"branch": 3, "at": "q = (1/7, 1/5, 0)", "equivalent_wavevectors": 4, "frequency_cm-1": 85, "speed_km_per_s": 6.4, "lifetime_ps": 11, "percent_of_heat": 3.5}, {"branch": 2, "at": "q = (0, 1/5, 0)", "equivalent_wavevectors": 2, "frequency_cm-1": 40, "speed_km_per_s": 4.3, "lifetime_ps": 37, "percent_of_heat": 3.4}, {"branch": 2, "at": "q = (0, 1/5, 1/5)", "equivalent_wavevectors": 4, "frequency_cm-1": 49, "speed_km_per_s": 3.8, "lifetime_ps": 26, "percent_of_heat": 3.1}, {"branch": 1, "at": "q = (0, 0, 1/5)", "equivalent_wavevectors": 2, "frequency_cm-1": 32, "speed_km_per_s": 3.6, "lifetime_ps": 46, "percent_of_heat": 3.1}, {"branch": 3, "at": "q = (0, 1/5, 0)", "equivalent_wavevectors": 2, "frequency_cm-1": 61, "speed_km_per_s": 5.9, "lifetime_ps": 16, "percent_of_heat": 2.7}], "heat_capacity_weighted_anharmonic_linewidth_percent_of_frequency": 1.5, "cubic_forces_at_classical_thermal_displacements_percent_of_harmonic": 14, "four_phonon_percent_of_heat_carrying_phonons_scattering": 7, "tunnelling_percent_of_conductivity": 8}, "structure": {"cell": {"a": 6.331, "b": 7.277, "c": 7.358, "beta": 89.92}, "sites": [["Ni", "2a", 0, 0, 0], ["V", "4e", 0.2568, 0.22, 0.3298], ["P", "4e", 0.2516, 0.6232, 0.127], ["O", "4e", 0.0585, 0.7469, 0.6211], ["O", "4e", 0.2224, 0.0042, 0.794], ["O", "4e", 0.2287, 0.1596, 0.1141], ["O", "4e", 0.2615, 0.5088, 0.9542], ["O", "4e", 0.4454, 0.7458, 0.1467]], "relaxed_in": "r²SCAN+U (U = 2.4 eV on Ni and 1 eV on V)", "starting_structure": "a calculated one from the Materials Project"}, "ground_state": {"method": "r²SCAN+U", "program": "dft", "energy_above_hull_meV_per_atom": 0, "magnetic_order": "antiferromagnetic"}, "notes_on_the_results": {"notes": ["The conductivity would be 8% higher without four-phonon scattering, and unchanged in the relaxation-time approximation.", "Our own correction for the longest sound waves, which phono3py's mesh samples poorly, gives 18% of the conductivity.", "The grains' walls are taken to scatter every phonon. The conductivity in grains includes 0.46 W/(m K) of tunnelling, which was calculated again with the walls' scattering added to the modes' widths. The values by axis within one grain include tunnelling.", "Tunnelling isn't calculated again for the mean values without four-phonon scattering and with one isotope of each element, but is held at 0.45 W/(m K).", "By the fitted force constants, the lowest optical mode at Γ is 107 cm⁻¹, with 93% of its kinetic energy on O (50% on O4 and 20% on O5); and the lowest mode of the waves that double the cell, at q = (1/2, 0, 0), is 72 cm⁻¹, moving the atoms mostly along c, with 40% of its kinetic energy on O (12% on O2 and 11% on O4), 26% on V, 21% on Ni and 13% on P. A mode can be low because its atoms are heavy, so these shares needn't show which atom is held most loosely.", "A separate calculation of its harmonic spectrum, by frozen waves, found no imaginary mode at its own wavevectors."]}, "run_times": {"this_property": ["Drawing of randomly displaced supercells: 6 s on 4 vCPUs (AMD EPYC).", "r²SCAN+U single point, 40 runs (spin-polarised): from 1.7 min (180 atoms, 4 k-points) to 14 min (300 atoms, 8 k-points) on 16 vCPUs, summing to 3.2 h.", "PBEsol+U single point, 3 runs (60 atoms, spin-polarised): from 14 s (18 k-points) to 25 s (60 k-points) on 16 vCPUs (AMD EPYC), summing to 57 s.", "PBEsol+U search for the lowest filling of the orbitals (60 atoms, 4 k-points, spin-polarised, light settings): 2.5 min on 4 vCPUs (AMD EPYC).", "PBEsol+U relaxation (60 atoms, 18 k-points, spin-polarised, 6 steps): 37 s on 16 vCPUs (AMD EPYC).", "PBEsol+U single point with band energies, 3 runs (60 atoms, 60 k-points, spin-polarised): from 47 s (bands at 30 k-points) to 58 s (bands at 46 k-points) on 16 vCPUs (AMD EPYC), summing to 2.7 min.", "PBEsol+U DFPT permittivity and Born charges with their ground state (60 atoms, 24 k-points, further k-points of its own for the field's response, spin-polarised): 3.0 min on 16 vCPUs (AMD EPYC).", "phono3py and FourPhonon, phonon Boltzmann transport with three-phonon scattering and randomly sampled four-phonon processes, after a fit of force constants to given forces (30 atoms, 175 three-phonon q-points): 9.0 min on 16 vCPUs (Intel Xeon).", "Together these used 56 vCPU-hours."]}}